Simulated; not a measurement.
{"formula": "SrF2", "space_group": "Fm-3m", "property": "the electronic and static permittivities, Born charges and optical vibrations at Γ", "method": {"name": "the dielectric response, starting from the crystal as relaxed in BLYP", "program": "our DFT code", "run_in": "BLYP", "as_run": ["Our DFT code calculated the response to a field and the vibrations at Γ by perturbation theory in BLYP, for the relaxed crystal."], "by_quantity": ["birefringence: BLYP, of the electrons alone, at long wavelengths; in size", "refractive index: BLYP, of the electrons alone, at long wavelengths"], "in_general": "Perturbation theory gives the electronic permittivity and, except in most magnets, the Born charges. Where it can't take the ground state's functional, another stands in. Harmonic vibrations give the ions' part. Against measurements, r²SCAN's electronic permittivity was typically 5% off (HSE06's 2%), at worst 31% high or 66% low, and the top frequency 3%. Across 120 crystals, r²SCAN's static permittivity was typically 4% off below 20, and 21% above. Our DFT code gives the electrons' response and force constants. A repeat uses VASP. Our own scripts take slopes where runs give only forces or Berry phases, impose symmetry and sum rules, find the modes, and apply Gonze and Lee's formulas."}, "notes": ["Our DFT code calculated the response to a field and the vibrations at Γ by perturbation theory in BLYP, for the relaxed crystal."], "structure": {"cell": {"a": 5.908}, "sites": [["Sr", "4a", 0, 0, 0], ["F", "8c", 0.25, 0.25, 0.25]], "relaxed_in": "BLYP", "starting_structure": "a measured one from the Crystallography Open Database"}, "values": {"electronic_permittivity": 2.18, "static_permittivity": 7.8, "refractive_index": 1.477, "birefringence": 0, "lowest_optical_vibration_at_Γ_in_cm⁻¹": 191, "highest_vibration_at_Γ_without_the_longitudinal_shift_in_cm⁻¹": 267, "highest_vibration_at_Γ_with_the_longitudinal_shift_in_cm⁻¹": 361}, "notes_on_the_results": {"notes": ["Electronic permittivity ε∞, with the ions held: 2.18. Well below the gap and above the vibrations, the mean gives a refractive index of 1.477.", "Born charges in e, as means over directions: Sr +2.39, F −1.19.", "Static permittivity, with the ions free and the cell held: 7.79. The ions' part comes from the vibration at 191 cm⁻¹, whose kinetic energy is 70% F and 30% Sr.", "Optical vibrations at Γ, without the longitudinal shift, in cm⁻¹: 191* (×3), 267 (×3). Those marked * are infrared-active. The lowest one's kinetic energy is 70% F and 30% Sr, and the highest one's 100% F. With the field that a long polar wave brings, the highest frequency in any direction is 361 cm⁻¹, and that vibration's kinetic energy is 70% F and 30% Sr."]}, "run_times": {"this_calculation": ["Our DFT code, BLYP DFPT Γ-point phonons, permittivity and Born charges with their ground state (3 atoms, 6×6×6 k-mesh): 9 s on 4 vCPUs (Intel Xeon)."]}}